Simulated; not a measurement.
{"material": "amorphous SiO₂/largely crystalline HfO₂ with an oxide layer of 75% Al and 25% Lu", "family": "dipole layers between amorphous silica and largely crystalline hafnia", "design": {"dopant": "Al", "codopant": "Lu", "share": 25}, "added_cations_1e14_per_cm2": {"Al": 5.44, "Lu": 1.81}, "method": "Learned potentials made this structure. NEP89 quenched the two films, and PET-MAD relaxed them, and then, with every mass set to 25 u, melted the middle of the stack at 5000 K, held it at 3200 K for 4.5 ps, cooled it to 1400 K in 9 ps and then to 100 K, and relaxed it. r²SCAN at 500 eV (PAW, Γ point, dipole correction) then relaxed it for up to 12 steps, towards 0.12 eV/Å. Atoms tagged 0 stayed where the potentials put them, and those tagged 2 moved as one body. The undoped stacks' and crystalline oxides' values were calculated beforehand in the DFT code, with the same PAW files. A threshold shift is the vacuum step of a blank, which is the same stack with a layer of HfO₂, less this stack's.", "check_against_measurements": "This method missed its check: for six elements, differences between mean shifts were 0.32 V off, where 0.25 was allowed and predicting no change gives 0.44. That supports a large change's direction, and not its size. The other quantities are unchecked. Measured with Al alone, in other stacks: +40 mV for each 10¹⁴/cm² (Suarez-Segovia et al., IEEE Electron Device Letters), and +0.12 V for 0.56 nm of its oxide (Zheng et al., IEEE Transactions on Electron Devices, 2022). No measured shift was compared for Lu.", "limits": "There is no silicon channel, gate metal or fixed charge, and the layer was put at the interface by hand. The potentials have no explicit long-range electrostatics. PET-MAD's energies favour large dipoles more than r²SCAN's do, so it probably exaggerates differences between layers. The slab's free faces can set its gap. The melt's height is fixed by an assumed volume for each oxide, which the added thickness mostly repeats.", "note": "This is one small glass. Its step scatters from glass to glass by 0.6 to 1.2 V, depending on the layer, so only the mean of many is a prediction. A state's shares are as the DFT code divides it among the atoms, and another division would give other shares.", "zero_of_the_shifts": "The blank only adds HfO₂ to HfO₂, which should shift nothing, yet its vacuum step lies 0.26 ± 0.05 V from that of the stack with no layer, for an unknown cause. So the zero of these shifts is unsure by about that much, and those from the blank were mostly more negative than the measured ones. This layer's mean shift is negative from the blank and positive from the stack with no layer, so the calculation doesn't show which way it moves a threshold.", "threshold_shift_of_all_cells_V": {"mean": -0.041, "standard_error": 0.077, "cells": 127, "mean_from_the_stack_with_no_layer": 0.223}, "r2SCAN": {"vacuum_step_hafnia_less_silica_eV": -1.923, "slab_gap_eV": 3.755, "highest_filled_state_shares": {"O": 0.92, "Si": 0.03, "Hf": 0.01, "Al": 0.02, "Lu": 0.03}, "lowest_empty_state_shares": {"O": 0.4, "Si": 0.0, "Hf": 0.59, "Al": 0.01, "Lu": 0.0}, "threshold_shift_V": 0.334, "largest_force_left_eV_per_angstrom": 0.081, "dopants": {"Al": {"effective_coordination_number": 4.32, "oxygen_bond_angstrom": 1.804, "share_of_its_oxygens_on_Si": 0.25, "share_of_its_oxygens_on_Hf": 0.75}, "Lu": {"effective_coordination_number": 5.34, "oxygen_bond_angstrom": 2.238, "share_of_its_oxygens_on_Si": 0.42, "share_of_its_oxygens_on_Hf": 0.58}}, "Si_O_Si_bridges": 41, "oxygens_on_one_Si": 15, "O_O_bonds": 0}, "structure_from_the_learned_potentials": {"cell_angstrom": [10.5, 10.5, 29.0], "elements": "O Si O O Si O O O O O O O Si Si O O Si Si O O Si O O O O O O Si Si O Si Si O Si Si Si O Si O O O Si Si O O O O O Si Si O O Si Si O O O O O O Si O O O O Si O O O O Si O O O O Hf O O Hf O O O O O O O Hf O O O O O O Hf O O O O Hf O O O Hf Hf O O Hf Hf O O O O O O O O Hf O Hf O Hf Hf O Hf O Hf O Hf O Hf Hf O Hf O O Hf O Hf Hf O O Hf O Hf Al Al Al O O O O Al Al Lu O O Lu O O Al O O O O", "tags": "11101010001001110000010010011111101100010101111100010010000101001011001012222211221111222121212211221211112221111112122212222121211121212221121111111111111111111111", "positions_angstrom": [[0.117, 3.972, 12.569], [1.795, 5.613, 14.446], [9.348, 0.013, 11.886], [10.174, 3.996, 5.482], [5.339, 0.879, 11.781], [6.128, 1.006, 5.96], [5.46, 1.592, 10.33], [4.032, 7.667, 8.584], [0.287, 7.834, 7.798], [8.171, 8.088, 8.148], [4.261, 10.213, 11.785], [9.475, 1.37, 5.874], [5.433, 10.312, 6.854], [2.904, 5.233, 9.595], [9.925, 8.674, 10.144], [8.392, 7.886, 12.139], [9.619, 8.668, 8.548], [2.504, 10.096, 7.116], [2.319, 4.42, 5.861], [2.261, 8.677, 6.314], [0.765, 8.012, 6.254], [7.194, 6.727, 10.314], [1.303, 0.606, 6.743], [10.314, 9.224, 5.643], [7.867, 5.17, 12.417], [5.412, 8.695, 6.537], [7.575, 3.194, 5.784], [0.314, 4.657, 11.129], [3.398, 8.938, 12.306], [4.037, 5.476, 10.823], [8.328, 6.402, 11.472], [8.131, 1.025, 11.614], [9.959, 3.839, 10.022], [4.936, 7.294, 7.279], [3.9, 5.979, 12.396], [0.273, 3.983, 18.705], [6.409, 2.52, 8.086], [6.594, 1.3, 9.148], [6.242, 6.45, 7.726], [1.783, 4.457, 10.47], [8.523, 5.543, 8.706], [9.628, 8.913, 11.752], [10.264, 0.127, 6.527], [7.983, 1.227, 9.976], [8.406, 4.021, 14.701], [2.569, 9.327, 13.602], [8.158, 2.406, 12.473], [5.746, 7.539, 16.015], [9.132, 2.937, 6.191], [0.816, 5.0, 6.114], [6.099, 10.469, 8.337], [2.104, 6.663, 9.312], [6.217, 2.586, 6.461], [9.75, 4.507, 8.58], [0.636, 8.635, 16.134], [9.269, 3.171, 7.795], [0.504, 5.069, 7.713], [4.152, 6.164, 6.403], [0.719, 6.55, 5.55], [2.573, 8.557, 10.938], [3.755, 4.588, 6.634], [4.276, 7.558, 12.547], [2.544, 9.824, 8.708], [3.454, 4.271, 8.197], [0.13, 8.536, 12.951], [7.463, 6.754, 8.719], [5.059, 1.927, 13.042], [6.796, 0.232, 12.095], [3.888, 0.28, 6.714], [4.923, 3.544, 6.135], [2.726, 8.231, 9.375], [9.679, 10.195, 7.99], [1.691, 7.349, 18.824], [2.812, 2.404, 21.498], [0.086, 2.396, 21.692], [4.216, 7.646, 21.988], [2.844, 0.647, 23.449], [8.095, 0.648, 23.449], [4.548, 6.026, 15.666], [2.725, 6.703, 15.277], [0.08, 5.892, 21.697], [8.089, 4.147, 23.463], [10.042, 5.629, 18.356], [6.625, 6.86, 18.648], [2.343, 5.728, 12.904], [9.128, 9.461, 17.978], [9.462, 4.143, 21.988], [2.84, 4.144, 23.458], [0.405, 0.641, 23.507], [7.771, 4.541, 17.51], [2.803, 5.89, 21.5], [9.412, 3.767, 19.717], [8.053, 5.89, 21.502], [8.03, 5.727, 19.251], [8.062, 2.406, 21.502], [0.086, 9.391, 21.689], [5.42, 4.238, 16.026], [4.052, 4.048, 19.856], [1.553, 2.395, 23.08], [8.092, 7.644, 23.453], [0.94, 2.245, 18.907], [5.651, 7.65, 23.518], [10.315, 0.678, 17.981], [5.293, 3.915, 18.123], [5.104, 9.769, 14.517], [1.624, 4.479, 19.426], [4.216, 4.147, 21.987], [6.804, 2.398, 23.085], [5.332, 9.395, 21.696], [3.46, 0.778, 19.781], [3.404, 2.855, 17.81], [9.937, 6.076, 11.128], [9.115, 7.707, 19.789], [6.53, 9.907, 16.771], [6.307, 1.757, 15.362], [0.401, 7.644, 23.512], [9.866, 7.985, 14.722], [5.656, 0.647, 23.51], [9.468, 7.642, 21.985], [5.648, 4.147, 23.516], [10.382, 7.837, 17.972], [4.221, 0.649, 21.984], [2.84, 7.643, 23.455], [6.8, 5.896, 23.088], [5.337, 2.399, 21.695], [2.163, 2.572, 16.292], [5.329, 5.898, 21.701], [2.813, 9.411, 19.342], [2.81, 9.394, 21.499], [3.001, 5.984, 19.362], [9.274, 4.967, 16.291], [0.975, 9.748, 18.786], [1.552, 9.391, 23.08], [3.374, 1.283, 15.347], [8.062, 9.394, 21.5], [5.647, 8.504, 18.069], [0.398, 4.142, 23.514], [9.472, 0.643, 21.982], [6.802, 9.395, 23.082], [6.719, 4.133, 19.701], [8.524, 1.64, 17.522], [1.548, 5.891, 23.084], [4.116, 7.755, 19.819], [7.828, 2.415, 19.375], [4.919, 0.97, 14.574], [6.911, 1.115, 16.881], [8.281, 9.422, 19.62], [4.143, 5.721, 17.703], [6.147, 2.049, 18.229], [4.845, 5.275, 13.596], [6.586, 9.624, 19.308], [6.491, 9.0, 15.227], [2.748, 2.516, 19.557], [2.56, 9.672, 15.613], [0.255, 3.695, 17.041], [8.132, 8.841, 14.717], [6.29, 3.57, 14.134], [1.018, 0.898, 16.385], [3.734, 9.223, 17.552], [8.956, 3.874, 13.009], [0.209, 5.954, 14.694], [9.134, 6.957, 16.473], [2.217, 4.169, 15.097], [9.026, 0.67, 19.884]]}, "structure_after_r2SCAN": {"cell_angstrom": [10.5, 10.5, 29.0], "elements": "O Si O O Si O O O O O O O Si Si O O Si Si O O Si O O O O O O Si Si O Si Si O Si Si Si O Si O O O Si Si O O O O O Si Si O O Si Si O O O O O O Si O O O O Si O O O O Si O O O O Hf O O Hf O O O O O O O Hf O O O O O O Hf O O O O Hf O O O Hf Hf O O Hf Hf O O O O O O O O Hf O Hf O Hf Hf O Hf O Hf O Hf O Hf Hf O Hf O O Hf O Hf Hf O O Hf O Hf Al Al Al O O O O Al Al Lu O O Lu O O Al O O O O", "tags": "11101010001001110000010010011111101100010101111100010010000101001011001012222211221111222121212211221211112221111112122212222121211121212221121111111111111111111111", "positions_angstrom": [[0.242, 3.939, 12.505], [1.966, 5.618, 14.289], [9.352, -0.018, 11.855], [10.174, 3.996, 5.482], [5.345, 0.895, 11.705], [6.128, 1.006, 5.96], [5.471, 1.651, 10.29], [4.032, 7.667, 8.584], [0.287, 7.834, 7.798], [8.171, 8.088, 8.148], [4.248, 10.256, 11.634], [9.475, 1.37, 5.874], [5.433, 10.312, 6.854], [2.931, 5.244, 9.53], [9.917, 8.638, 10.13], [8.527, 7.801, 12.218], [9.619, 8.668, 8.548], [2.504, 10.096, 7.116], [2.319, 4.42, 5.861], [2.261, 8.677, 6.314], [0.765, 8.012, 6.254], [7.263, 6.779, 10.33], [1.303, 0.606, 6.743], [10.314, 9.224, 5.643], [7.943, 5.077, 12.304], [5.412, 8.695, 6.537], [7.575, 3.194, 5.784], [0.407, 4.64, 11.073], [3.46, 8.957, 12.195], [4.122, 5.528, 10.673], [8.419, 6.368, 11.439], [8.147, 0.992, 11.557], [10.002, 3.826, 10.007], [4.936, 7.294, 7.279], [4.018, 6.045, 12.228], [0.542, 4.077, 18.441], [6.409, 2.52, 8.086], [6.594, 1.3, 9.148], [6.242, 6.45, 7.726], [1.863, 4.428, 10.422], [8.523, 5.543, 8.706], [9.684, 8.898, 11.722], [10.264, 0.127, 6.527], [8.003, 1.22, 9.934], [8.566, 4.039, 14.571], [2.68, 9.321, 13.519], [8.203, 2.369, 12.423], [6.012, 7.643, 15.761], [9.132, 2.937, 6.191], [0.816, 5.0, 6.114], [6.099, 10.469, 8.337], [2.094, 6.653, 9.261], [6.217, 2.586, 6.461], [9.75, 4.507, 8.58], [0.836, 8.674, 15.946], [9.269, 3.171, 7.795], [0.504, 5.069, 7.713], [4.152, 6.164, 6.403], [0.719, 6.55, 5.55], [2.564, 8.526, 10.902], [3.755, 4.588, 6.634], [4.406, 7.618, 12.39], [2.544, 9.824, 8.708], [3.454, 4.271, 8.197], [0.302, 8.575, 12.815], [7.463, 6.754, 8.719], [5.121, 1.98, 12.927], [6.794, 0.213, 12.001], [3.888, 0.28, 6.714], [4.923, 3.544, 6.135], [2.71, 8.222, 9.339], [9.679, 10.195, 7.99], [1.946, 7.429, 18.59], [3.091, 2.497, 21.226], [0.366, 2.489, 21.421], [4.496, 7.738, 21.716], [3.124, 0.74, 23.177], [8.375, 0.741, 23.178], [4.798, 6.134, 15.429], [2.918, 6.664, 15.137], [0.359, 5.985, 21.425], [8.369, 4.24, 23.192], [10.303, 5.707, 18.114], [6.877, 6.937, 18.405], [2.469, 5.788, 12.744], [9.364, 9.532, 17.725], [9.742, 4.236, 21.717], [3.119, 4.237, 23.187], [0.685, 0.734, 23.236], [7.983, 4.577, 17.33], [3.083, 5.983, 21.229], [9.71, 3.831, 19.459], [8.333, 5.983, 21.231], [8.278, 5.826, 19.016], [8.342, 2.499, 21.231], [0.366, 9.484, 21.417], [5.682, 4.368, 15.773], [4.338, 4.152, 19.599], [1.833, 2.488, 22.809], [8.372, 7.736, 23.182], [1.255, 2.331, 18.569], [5.931, 7.743, 23.246], [10.532, 0.738, 17.718], [5.599, 4.04, 17.853], [5.297, 9.86, 14.309], [1.907, 4.561, 19.144], [4.495, 4.24, 21.716], [7.084, 2.491, 22.813], [5.612, 9.488, 21.424], [3.723, 0.872, 19.504], [3.698, 2.984, 17.551], [10.026, 6.057, 11.089], [9.371, 7.802, 19.542], [6.737, 10.024, 16.549], [6.508, 1.86, 15.158], [0.681, 7.737, 23.241], [10.031, 8.049, 14.568], [5.935, 0.74, 23.239], [9.747, 7.734, 21.713], [5.928, 4.24, 23.245], [10.626, 7.897, 17.747], [4.501, 0.742, 21.712], [3.12, 7.736, 23.184], [7.079, 5.989, 22.816], [5.616, 2.492, 21.424], [2.349, 2.632, 16.134], [5.609, 5.991, 21.43], [3.058, 9.505, 19.094], [3.09, 9.487, 21.228], [3.274, 6.081, 19.095], [9.474, 5.023, 16.065], [1.227, 9.832, 18.525], [1.832, 9.484, 22.809], [3.58, 1.338, 15.248], [8.342, 9.487, 21.229], [5.891, 8.576, 17.815], [0.678, 4.235, 23.243], [9.752, 0.736, 21.711], [7.082, 9.488, 22.811], [6.99, 4.231, 19.507], [8.763, 1.726, 17.267], [1.828, 5.984, 22.813], [4.386, 7.849, 19.56], [8.087, 2.537, 19.116], [5.104, 1.047, 14.465], [7.146, 1.221, 16.651], [8.529, 9.515, 19.355], [4.436, 5.846, 17.463], [6.398, 2.156, 17.999], [4.994, 5.341, 13.386], [6.834, 9.686, 19.059], [6.714, 9.135, 14.998], [3.05, 2.631, 19.275], [2.72, 9.784, 15.483], [0.456, 3.773, 16.79], [8.386, 9.058, 14.569], [6.442, 3.641, 13.853], [1.19, 0.954, 16.11], [3.973, 9.294, 17.318], [9.085, 3.806, 12.899], [0.387, 5.98, 14.551], [9.283, 7.015, 16.289], [2.368, 4.145, 14.863], [9.293, 0.759, 19.621]]}, "run_times": ["melt and quench of 2 cells with the learned potential PET-MAD, 64 runs (164 atoms): 2,126 to 6,002 s each on 4 vCPUs (AMD EPYC, Intel Xeon).", "r²SCAN relaxation, 128 runs (164 atoms): 113 to 1,000 s each on 16 vCPUs (AMD EPYC, Intel Xeon).", "HSE06 single point, 4 runs (164 atoms): 379 to 558 s each on 16 vCPUs (AMD EPYC)."]}